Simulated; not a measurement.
{"formula": "Cd2(SeO3)F2", "space_group": "Pnma", "property": "orbital make-up of the electronic states", "method": {"name": "r²SCAN, with Löwdin's projections of the states", "program": "our DFT code", "known_error": "In our tests on 61 crystals, our DFT code and VASP agreed within 0.05 eV on a centre and 1 point on a share nine times in ten, but another choice of orbitals often changes a share by 10 to 60% of itself, and typically moves a centre by 0.1 eV, or by 0.3 for an early metal's d and 0.7 for a metal's p."}, "notes": ["Our DFT code projects the states on free atoms' orbitals, made orthogonal by Löwdin's method, and our own script averages over energy, so counts and shares are approximate.", "A shell's centre is the mean energy of the middle 80% of its filled states, over all its element's atoms, and its marks are the means around their 10% and 90% points. Its count includes its share of the bonds, so a formally empty shell has one too.", "What a shell has below the lowest energy that is counted, as in the 2s bands of N, O and F, is left out, so its count can be short.", "In our tests against measurement (in arXiv:1505.05245 and arXiv:2007.11150), r²SCAN put the d states of Zn and Cd 1.6 to 3.2 eV too high.", "Energies are from the valence-band top, and states are counted down to −12 eV, or −17 for Cd 4d. A shell may have gaps between its marks, so its centre is a mean and needn't be a level. Weight in a distant band can pull a mark far out, and the centre too.", "The shares of the highest filled and the lowest empty state are means over any states that are degenerate with them. Those within 0.3 eV can differ, since a flatter band nearby can outweigh that state.", "These states are calculated without spin–orbit coupling, which would split Se 4p.", "The remaining notes are on the crystal's structure and ground state.", "The gap in r²SCAN is typically 20 to 30% too narrow, by our tests."], "caution": "Some of these results are doubtful; see the notes after them.", "values": {"filled_shells": {"Cd 4d": {"electrons_per_atom": 9.9, "centre_eV": -5.91, "lower_mark_eV": -6.7, "upper_mark_eV": -3.7}, "Se 4p": {"electrons_per_atom": 2.1, "centre_eV": -4.48, "lower_mark_eV": -6.7, "upper_mark_eV": -1.1}, "O 2p": {"electrons_per_atom": 5.0, "centre_eV": -2.48, "lower_mark_eV": -6.5, "upper_mark_eV": -0.5}, "F 2p": {"electrons_per_atom": 5.8, "centre_eV": -2.87, "lower_mark_eV": -5.4, "upper_mark_eV": -1.5}}, "shares_within_0.3_eV_of_the_valence_band_top_percent": {"O 2p": 65, "Se 4p": 10, "Cd 4d": 7, "F 2p": 6, "the rest": 12}, "shares_within_0.3_eV_of_the_conduction_band_bottom_percent": {"Se 4p": 13, "O 2p": 10, "F 2p": 2, "the rest": 75}, "shares_of_the_highest_filled_state_percent": {"O 2p": 66, "Se 4p": 9, "Cd 4d": 7, "F 2p": 5, "the rest": 13}, "shares_of_the_lowest_empty_state_percent": {"Se 4p": 11, "O 2p": 8, "F 2p": 1, "the rest": 79}}, "structure": {"cell": {"a": 7.857, "b": 10.605, "c": 5.765}, "sites": [["Cd", "8d", 0.0958, 0.0687, 0.2492], ["Se", "4c", 0.3243, 0.25, 0.8563], ["O", "4c", 0.1798, 0.25, 0.0823], ["O", "8d", 0.0499, 0.6256, 0.4288], ["F", "8d", 0.1564, 0.5522, 0.9361]], "relaxed_in": "r²SCAN", "starting_structure": "a measured one from the Crystallography Open Database"}, "ground_state": {"method": "r²SCAN", "program": "our DFT code", "energy_above_hull_meV_per_atom": 0, "magnetic_order": "none"}, "notes_on_the_results": {"notes": ["The rest of the states lies in shells that aren't named, such as most elements' outer s, or in no orbital, as between the atoms. At the conduction-band bottom it is so large that the named shells are a poor description. Most metals' empty p shells aren't projected on, so their neighbours' counts and shares take in part of that weight."]}, "run_times": {"this_property": ["Our DFT code, r²SCAN single point with density of states (32 atoms, 60 k-points, 420-point k-mesh for the density of states): 56 s on 16 vCPUs (AMD EPYC)."]}}